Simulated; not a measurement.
{"formula": "Ag2MgSnSe4", "space_group": "I-4", "property": "Pockels effect", "method": {"name": "r²SCAN perturbation theory for χ⁽²⁾, the Raman tensors and the Born charges, and r²SCAN+rVV10 finite displacements for the vibrations at Γ, in a clamped cell at 0 K and at low optical frequency", "program": "The DFT code, with our own scripts for combining those by Veithen, Gonze and Ghosez's formula", "known_error": "The error of these figures isn't known, since our tests against measurement counted no such run."}, "notes": ["The values leave out spin–orbit coupling.", "The remaining notes are on the crystal's structure and ground state.", "r²SCAN+rVV10 puts Cu's and Ag's filled d levels too high, so such a compound's gap is typically 0.6 to 1.1 eV too narrow, and can close."], "caution": "Some of these results are doubtful; see the notes after them.", "structure": {"cell": {"a": 6.074, "c": 11.695}, "sites": [["Ag", "2a", 0, 0, 0], ["Ag", "2c", 0, 0.5, 0.25], ["Mg", "2b", 0, 0, 0.5], ["Sn", "2d", 0, 0.5, 0.75], ["Se", "8g", 0.2378, 0.2527, 0.6245]], "relaxed_in": "r²SCAN+rVV10", "starting_structure": "a calculated one from the Alexandria database"}, "values": {"largest_r_pm_per_V": null, "largest_n3r_pm_per_V": null, "largest_n3r_over_the_permittivity_along_the_field_pm_per_V": null}, "ground_state": {"method": "r²SCAN+rVV10", "program": "dft", "energy_above_hull_meV_per_atom": 19, "magnetic_order": "none"}, "notes_on_the_results": {"notes": ["This run failed a check, so its figures are only in these notes, as calculated, and aren't given as values. The program's own bound on the numerical error of its third-order response, in r²SCAN, stayed over a quarter of the largest entry on the meshes that were tried.", "The electrons' response keeps r²SCAN's own gap, which is about 0.8 eV on its k-mesh, though a mesh can miss the band edges. The cell is clamped, as above its acoustic resonances, so the part that a piezoelectric strain adds is left out.", "r in pm/V, with its electrons' and its ions' parts in brackets, and x, y and z along a, b and c: r₆₃ = −5.04 (−3.67, −1.36), r₄₁ = −4.89 (−3.75, −1.14), r₅₁ = +0.63 (+0.25, +0.39), r₁₃ = +0.39 (+0.24, +0.15), and symmetry gives the rest.", "The largest coefficient for any polarisation of the light and direction of the field is 5.74 pm/V, for light polarised at θ = 55° from z and φ = −43° from x, and a field at θ = 53° from z and φ = −40° from x. The clamped permittivity along that field is 9.82.", "Of that coefficient, taken as positive, the electrons give +4.30 pm/V and the ions +1.44. The ions' largest parts come from the vibrations at 140 cm⁻¹ (+0.64 pm/V, with its kinetic energy 60% on Se, 25% on Ag and 13% on Sn), 155 cm⁻¹ (+0.56 pm/V, with 69% on Se and 29% on Ag) and 123 cm⁻¹ (+0.40 pm/V, with 45% on Ag and 40% on Se).", "The electrons' refractive index n at low frequency is 2.704 for light polarised across c and 2.677 along it. A field E changes the refractive index n by −n³rE/2.", "The product n³r reaches 113 pm/V, for about the same light and field as r.", "The ratio of n³r to the clamped permittivity along the field reaches 11.5 pm/V, for about the same light and field as r.", "The k-points, the basis and the real-space grids leave an error of up to about 130% of the largest entry of χ⁽²⁾ or of the Raman tensors. That is the program's own bound, whose part from the k-points was 2 to 25 times the true error in our tests."]}, "run_times": {"this_property": ["r²SCAN DFPT Raman tensors and χ⁽²⁾ with their ground state, 2 runs (8 atoms): 16 min (5×5×5 k-mesh, 6×6×6 k-mesh for the field's response in a reduced basis) and 51 min (4×4×4 k-mesh, 288-point k-mesh for the field's response in a reduced basis) on 16 vCPUs (Intel Xeon).", "r²SCAN+rVV10 finite-difference Γ-point phonons with their ground state (8 atoms, 200 k-points): 5.6 min on 16 vCPUs (Intel Xeon).", "r²SCAN DFPT permittivity and Born charges with their ground state (8 atoms, 200 k-points, 800-point k-mesh for the field's response in a reduced basis): 8.0 min on 16 vCPUs (AMD EPYC).", "r²SCAN DFPT permittivity and Born charges with their ground state (8 atoms, 800 k-points, 2,560-point k-mesh for the field's response in a reduced basis): 9.8 min on 32 vCPUs (AMD EPYC).", "Together these used 27 vCPU-hours."]}}